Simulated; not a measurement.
{"formula": "Nb2AlC", "space_group": "P6_3/mmc", "property": "relaxed structure and ground state", "method": {"name": "r²SCANh", "program": "dft", "in_general": "The crystal is relaxed with density functional theory in a plane-wave PAW code, using r²SCANh, a hybrid of r²SCAN with a tenth of exact exchange, with spin. DFT starts from a learned potential's guess (PET-MAD or PET-OMat) where that lies near the starting structure, and from the starting structure too where the guess goes far. A few collinear magnetic orders are tried wherever a moment survives, and the relaxation keeps the starting symmetry unless such an order lowers it. All this is at 0 K, for perfectly ordered crystals, without zero-point energy, spin–orbit coupling, a Hubbard U or long-range dispersion forces. Here r²SCAN relaxes each crystal first and searches its magnetic orders. r²SCANh then relaxes it again on a coarser k-mesh, and its energy is corrected to the usual mesh by the change that r²SCAN shows between the two. That leaves an error of about 2 meV per atom in an insulator, and up to 20 in a metal. Where both functionals give a crystal no moments and a gap of over 0.15 eV, and r²SCAN shows that the coarser mesh displaces its structure, that is corrected in the same way."}, "notes": ["r²SCANh began from r²SCAN's result, and ran on a coarser k-mesh. Its energy is corrected to the usual mesh by the change that r²SCAN shows between the two, which in a metal leaves it uncertain by 5 to 20 meV per atom."], "structure": {"cell": {"a": 3.1, "c": 13.907}, "sites": [["Nb", "4f", "1/3", "2/3", 0.5892], ["Al", "2c", "1/3", "2/3", 0.25], ["C", "2a", 0, 0, 0]], "relaxed_in": "r²SCANh", "starting_structure": "a calculated one from the Materials Project", "before_relaxation": {"space_group": "P6_3/mmc", "cell": {"a": 3.123, "c": 13.938}, "sites": [["Nb", "4f", "1/3", "2/3", 0.5897], ["Al", "2c", "1/3", "2/3", 0.25], ["C", "2a", 0, 0, 0]]}}, "values": {"volume_Å3_per_atom": 14.47, "density_g_per_cm3": 6.45, "formation_energy_eV_per_atom": -0.639, "band_gap_eV": 0.0, "magnetic_order": "none"}, "notes_on_the_results": {"notes": ["Relaxed Nb₂AlC: space group P6_3/mmc, 8 atoms in the primitive cell, 14.47 Å³ per atom, 6.45 g/cm³", "Neighbours: Nb has 3 C at 2.18 Å, 3 Al at 2.86 Å and 9 Nb (3 at 3.06 and 6 at 3.10 Å). Al has 6 Nb at 2.86 Å and 6 Al at 3.10 Å [anticuboctahedron]. C has 6 Nb at 2.18 Å [CNb₆ octahedron].", "Formation energy: −0.639 eV per atom, from bcc Nb (space group Im-3m), fcc Al (space group Fm-3m) and graphite (space group P6_3/mmc).", "Magnetism: no moments. No lower state with moments came from a search in r²SCAN, or from a start with high spins in r²SCANh.", "r²SCAN had relaxed the crystal to 14.55 Å³ per atom.", "Band gap (r²SCANh): none, so it is a metal."]}, "run_times": {"this_calculation": ["r²SCAN single point, 7 runs (8 atoms): from 5 s (363 k-points, light settings) to 11 s (363 k-points, spin-polarised, light settings) on 4 vCPUs, summing to 55 s.", "r²SCAN relaxation (8 atoms, 432 k-points, 4 steps): 6 s on 4 vCPUs (AMD EPYC 9R45).", "r²SCANh single point, 3 runs (8 atoms, 128 k-points): from 22 s to 58 s (spin-polarised) on 16 vCPUs, summing to 2.1 min.", "r²SCANh relaxation (8 atoms, 128 k-points, 6 steps): 3.5 min on 16 vCPUs (AMD EPYC).", "Together these used 95 vCPU-minutes."]}}